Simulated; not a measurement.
{"formula": "MoTe4Br", "space_group": "P-1", "property": "Bader charges", "method": {"name": "r²SCAN+rVV10, with Bader's analysis of the density", "program": "our DFT code", "known_error": "In our tests on over 100 crystals, our DFT code's and VASP's mean charges of an element differed by 0.01 e in the median, and by about 0.3 e at most, in perchlorates, where our DFT code's match a calculation with all the electrons."}, "notes": ["Sites are numbered by element in the order of the structure's list, and are given only where an element's atoms differ by 0.05 e or more.", "A Bader charge is not an oxidation state: in a salt it's usually smaller, and in an alloy it also counts how the atoms share the space.", "Our own script averages the atoms' charges, and gives any maximum of the density on a bond between two like atoms of a non-metal or metalloid to those atoms.", "The values leave out spin–orbit coupling.", "The remaining notes are on the crystal's structure and ground state.", "Without spin–orbit coupling, a narrow gap in r²SCAN+rVV10 of a compound of Sb, Te, Hg or Tl can be too wide as well as too narrow."], "structure": {"cell": {"a": 6.848, "b": 7.882, "c": 7.962, "alpha": 112.76, "beta": 102.87, "gamma": 101.44}, "sites": [["Mo", "2i", 0.2177, 0.5001, 0.4985], ["Te", "2i", 0.0354, 0.3851, 0.7283], ["Te", "2i", 0.1214, 0.8311, 0.6748], ["Te", "2i", 0.3895, 0.3578, 0.1906], ["Te", "2i", 0.4611, 0.2625, 0.5646], ["Br", "2i", 0.2561, 0.901, 0.083]], "relaxed_in": "r²SCAN+rVV10", "starting_structure": "a calculated one from the Materials Project"}, "values": {"mean_charges_e": {"Mo": 0.76, "Te": -0.05, "Br": -0.57}, "charges_of_unlike_sites_e": {"Te1": -0.18, "Te2": 0.06, "Te3": 0.01, "Te4": -0.09}, "mean_basin_volumes_Å3": {"Mo": 15.1, "Te": 33.4, "Br": 34.6}}, "ground_state": {"method": "r²SCAN+rVV10", "program": "our DFT code", "energy_above_hull_meV_per_atom": 0, "magnetic_order": "none"}, "run_times": {"this_property": ["Our DFT code, r²SCAN+rVV10 single point with Bader charges (12 atoms, 120 k-points): 22 s on 16 vCPUs (AMD EPYC)."]}}